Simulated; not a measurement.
{"formula": "C16H16N2O5S", "space_group": "P-1", "property": "relaxed structure and formation energy", "method": {"name": "r²SCAN+rVV10", "program": "dft", "known_error": "On molecular and organic crystals with hydrogen in our tests, none with a Hubbard U, it put 14 formation energies 0.1 eV per atom below their measured enthalpies, and made volumes 5% too small, on average. Its competing phases and elements may have used any of our builds. Put on one zero, their energies agreed within 0.13 meV per atom in nine of ten, but about one magnetic run in fifty ended in another state."}, "notes": ["The hull is built from a list of measured and predicted phases of these elements, in the same method. Most of those were relaxed by a learned potential and then loosely by DFT, which in a few left the potential's cell as it was.", "The formation energy leaves out zero-point energy, which matters with so much hydrogen, and in our tests those of compounds rich in N–H bonds lay 0.06 to 0.19 eV per atom below their measured enthalpies.", "The cohesive energy is relative to free atoms, and not to free molecules.", "An organic compound can lie far above the hull and still keep, since its bonds change only over high barriers.", "The groups are judged by their atoms' distances, and leave out bonds to metals.", "A label such as C1 counts that element's sites, in the structure's order.", "The formation energy is relative to graphite, H₂ molecules, O₂ molecules, N₂ molecules and orthorhombic S₈.", "Our list of phases has no other structure of this formula, so none was compared.", "In a crystal of molecules, the gap in r²SCAN+rVV10 was typically 35 to 45% narrower than by G₀W₀ in our tests."], "values": {"formation_energy_eV_per_atom": -0.27, "energy_above_hull_meV_per_atom": 214, "cohesive_energy_eV_per_atom": 4.96, "band_gap_eV": 2.73, "gap_is_direct": true, "least_direct_gap_eV": 2.73, "density_g_per_cm3": 1.55, "volume_Å3_per_atom": 9.34, "magnetic_order": "none", "covalent_groups_of_non_metals_per_formula_unit": {"C9H11NO2": 1, "C7H5NO3S": 1}, "dimensions_of_bonding": 0, "is_polar": false, "nearest_neighbours_Å": {"H–N": 1.01, "C–H": 1.08, "C–O": 1.22, "C–C": 1.38, "O–S": 1.44}, "neighbours": {"C1 and C5": "1 O at 1.22 to 1.26 Å, 1 N at 1.33 to 1.37 Å and 1 C at 1.48 Å", "C2, C4, C8, C10, C11, C12, C13 and C14": "1 H at 1.08 Å and 2 C at 1.38 to 1.40 Å (C–C–C 117 to 122°)", "C3 and C7": "3 C at 1.39 to 1.48 Å", "C6": "2 C at 1.38 and 1.39 Å (123° apart) and 1 S at 1.75 Å", "C9": "1 O at 1.35 Å and 2 C at 1.40 and 1.41 Å", "C15": "2 H at 1.09 and 1.10 Å (109° apart), 1 O at 1.44 Å and 1 C at 1.51 Å (O–C–C 108°)", "C16": "3 H at 1.09 Å and 1 C at 1.51 Å", "H1, H5, H6, H7, H8, H9, H10, H11, H12, H13, H14, H15 and H16": "1 C at 1.08 to 1.10 Å", "H2": "1 N at 1.02 Å, facing 1 O at 2.10 Å (N–H···O 169°)", "H3": "1 N at 1.01 Å, facing 1 O at 1.94 Å (N–H···O 128°)", "H4": "1 N at 1.08 Å, facing 1 O at 1.52 Å (N–H···O 177°)", "O1 and O5": "1 S at 1.44 Å", "O2 and O3": "1 C at 1.22 to 1.26 Å", "O4": "2 C at 1.35 and 1.44 Å (119° apart)", "N1": "2 H at 1.01 and 1.02 Å (119° apart) and 1 C at 1.33 Å", "N2": "1 H at 1.08 Å, 1 C at 1.37 Å and 1 S at 1.66 Å (C–N–S 115°)", "S": "2 O at 1.44 Å (117° apart), 1 N at 1.66 Å and 1 C at 1.75 Å"}, "lowest_mixture_of_other_formulas": [{"formula": "C", "share_of_atoms": 0.392}, {"formula": "H2O", "space_group": "R-3", "share_of_atoms": 0.275, "formation_energy_eV_per_atom": -1.067, "structure_is_from": "the Materials Project"}, {"formula": "(NH4)2S", "space_group": "Fm-3m", "share_of_atoms": 0.16, "formation_energy_eV_per_atom": -0.377, "structure_is_from": "OQMD"}, {"formula": "(NH4)2CO3·H2O", "space_group": "Pnma", "share_of_atoms": 0.142, "formation_energy_eV_per_atom": -0.855, "structure_is_from": "OQMD"}, {"formula": "(NH4)2S5", "space_group": "P2_1/c", "share_of_atoms": 0.031, "formation_energy_eV_per_atom": -0.3, "structure_is_from": "the Materials Project"}], "energy_above_that_mixture_meV_per_atom": 214}, "structure": {"cell": {"a": 6.992, "b": 7.418, "c": 15.304, "alpha": 85.02, "beta": 86.31, "gamma": 71.02}, "sites": [["C", "2i", 0.0279, 0.2092, 0.3372], ["C", "2i", 0.1029, 0.2439, 0.4869], ["C", "2i", 0.1356, 0.1227, 0.4186], ["C", "2i", 0.1837, 0.1821, 0.5683], ["C", "2i", 0.1968, 0.5179, 0.893], ["C", "2i", 0.2126, 0.2036, 0.9511], ["C", "2i", 0.243, 0.3731, 0.9687], ["C", "2i", 0.2419, 0.0492, 0.0119], ["C", "2i", 0.2565, 0.9305, 0.4342], ["C", "2i", 0.303, 0.992, 0.5826], ["C", "2i", 0.3097, 0.3908, 0.0499], ["C", "2i", 0.3094, 0.0684, 0.0932], ["C", "2i", 0.3387, 0.8675, 0.5165], ["C", "2i", 0.3442, 0.2357, 0.1117], ["C", "2i", 0.4034, 0.6155, 0.3835], ["C", "2i", 0.4068, 0.5184, 0.3006], ["H", "2i", 0.0054, 0.3888, 0.4729], ["H", "2i", 0.0529, 0.842, 0.7813], ["H", "2i", 0.1046, 0.9587, 0.2776], ["H", "2i", 0.1137, 0.5164, 0.7599], ["H", "2i", 0.153, 0.2797, 0.6201], ["H", "2i", 0.2173, 0.9187, 0.9966], ["H", "2i", 0.2562, 0.5167, 0.2871], ["H", "2i", 0.3326, 0.5226, 0.0643], ["H", "2i", 0.337, 0.9507, 0.1428], ["H", "2i", 0.3297, 0.5551, 0.4384], ["H", "2i", 0.3678, 0.9416, 0.6461], ["H", "2i", 0.4004, 0.2435, 0.1751], ["H", "2i", 0.4328, 0.7209, 0.5287], ["H", "2i", 0.4624, 0.592, 0.2449], ["H", "2i", 0.4434, 0.3964, 0.599], ["H", "2i", 0.5094, 0.3717, 0.3076], ["O", "2i", 0.0658, 0.7855, 0.1607], ["O", "2i", 0.0693, 0.6151, 0.6684], ["O", "2i", 0.2057, 0.6802, 0.8903], ["O", "2i", 0.2886, 0.814, 0.3676], ["O", "2i", 0.2899, 0.0956, 0.7876], ["N", "2i", 0.0321, 0.1007, 0.2718], ["N", "2i", 0.1411, 0.4423, 0.8238], ["S", "2i", 0.1379, 0.22, 0.8426]], "relaxed_in": "r²SCAN+rVV10", "before_relaxation": {"source": "a measured one from the Crystallography Open Database", "space_group": "P-1", "cell": {"a": 7.214, "b": 7.492, "c": 15.456, "alpha": 85.14, "beta": 86.43, "gamma": 70.65}, "sites": [["C", "2i", 0.0314, 0.2075, 0.3353], ["C", "2i", 0.1034, 0.2446, 0.4841], ["C", "2i", 0.1349, 0.1224, 0.4171], ["C", "2i", 0.1831, 0.1843, 0.565], ["C", "2i", 0.1966, 0.5145, 0.8941], ["C", "2i", 0.2141, 0.2016, 0.9506], ["C", "2i", 0.2422, 0.3691, 0.9688], ["C", "2i", 0.2433, 0.0472, 0.0105], ["C", "2i", 0.2529, 0.9321, 0.4331], ["C", "2i", 0.2992, 0.9959, 0.5796], ["C", "2i", 0.3067, 0.386, 0.0497], ["C", "2i", 0.3078, 0.0656, 0.0912], ["C", "2i", 0.334, 0.8708, 0.5147], ["C", "2i", 0.3402, 0.2311, 0.1104], ["C", "2i", 0.4004, 0.6184, 0.3822], ["C", "2i", 0.4068, 0.5234, 0.2993], ["H", "2i", 0.0261, 0.3707, 0.474], ["H", "2i", 0.039, 0.847, 0.7759], ["H", "2i", 0.088, 0.978, 0.2798], ["H", "2i", 0.118, 0.502, 0.7701], ["H", "2i", 0.1594, 0.2682, 0.6086], ["H", "2i", 0.221, 0.9373, 0.9974], ["H", "2i", 0.2768, 0.5262, 0.2873], ["H", "2i", 0.3268, 0.4969, 0.0629], ["H", "2i", 0.3299, 0.9653, 0.1333], ["H", "2i", 0.3418, 0.5593, 0.4295], ["H", "2i", 0.3541, 0.9534, 0.6335], ["H", "2i", 0.385, 0.2384, 0.1647], ["H", "2i", 0.412, 0.7451, 0.5254], ["H", "2i", 0.4556, 0.5894, 0.2521], ["H", "2i", 0.4678, 0.3922, 0.6025], ["H", "2i", 0.492, 0.3943, 0.3056], ["O", "2i", 0.0563, 0.785, 0.1599], ["O", "2i", 0.0575, 0.6175, 0.6716], ["O", "2i", 0.2029, 0.6749, 0.8919], ["O", "2i", 0.2836, 0.8147, 0.3667], ["O", "2i", 0.2875, 0.0955, 0.7891], ["N", "2i", 0.031, 0.0976, 0.2723], ["N", "2i", 0.143, 0.439, 0.8251], ["S", "2i", 0.1406, 0.2194, 0.8432]]}}, "measured": ["Measured at 110 K: a = 7.214 Å, b = 7.492 Å, c = 15.456 Å, α = 85.14°, β = 86.43° and γ = 70.65° (Aitipamula et al., CrystEngComm, 2009; COD 7200757). The relaxed volume is 4.8% smaller. In the measured cell, the relaxed fractional coordinates put every atom but H within 0.10 Å of its measured place, and every H within 0.23 Å. A measured place of H is often rough, above all where it was found with X-rays, which hardly see H and put it too near the atom that it is bonded to."], "notes_on_the_results": {"notes": ["DFT reaches this structure both by itself and after a learned potential has taken the relaxation's first steps. No distortion of lower symmetry was looked for, except any that an order of spins or orbitals brings, so the crystal may be unstable against one.", "The strongest bonds, judged by their lengths, form separate C₉H₁₁O₂N and C₇H₅O₃NS groups, and the shortest contact between those is H–O at 1.52 Å. Between atoms other than H it is O–N at 2.60 Å.", "No moments survive from a start with parallel spins.", "The band gap is direct, at the zone-boundary point k = (0, 0.5, 0.5). The valence bands are as high at a point near k = (0.13, 0.32, 0.08), to within 0.01 eV. Here k is in the reciprocal axes of the conventional cell."]}, "run_times": {"relaxation_and_ground_state": ["The learned potential PET-MAD, first guess at the structure, which DFT may not use (80 atoms): 74 s on 4 vCPUs (AMD EPYC).", "r²SCAN+rVV10 single point, 2 runs (80 atoms, spin-polarised): 30 s (12 k-points) and 31 s (18 k-points) on 16 vCPUs (Intel Xeon).", "r²SCAN+rVV10 relaxation, 5 runs (80 atoms): from 20 s (12 k-points, 13 steps) to 66 s (12 k-points, 14 steps) on 16 vCPUs, summing to 3.1 min.", "r²SCAN+rVV10 single point with band energies, 3 runs (80 atoms, 18 k-points): from 14 s (bands at 38 k-points) to 61 s (bands at 64 k-points) on 16 vCPUs, summing to 2.1 min.", "Together these used 1.8 vCPU-hours."]}}